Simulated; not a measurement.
{"formula": "BaPt6Si4", "space_group": "P1", "property": "optical response and colour of a metal", "method": {"name": "r²SCAN", "program": "dft", "known_error": "In our tests on 21 metals, its reflectance near 633 nm missed the measured one by 4 percentage points in the median, but by 19 to 28 in copper, TiN and AuAl₂, and in an earlier test by 38 in VN."}, "notes": ["The spectrum is that of independent particles, without local fields or spin–orbit coupling. The free electrons' damping isn't calculated, but taken as 0.1 eV. The transitions between bands are smeared by 0.1 eV, and their lifetimes, which would smooth peaks and dips, are left out.", "A reflectance is a flat surface's at normal incidence, and the colour is that of its mirror reflection in daylight. They and ε are means over polarisations. The film is free-standing and has that mean ε, and the sunlight is AM1.5G. The sphere is far smaller than the wavelength, and a value for a range is a mean over photon energy.", "The lowest plasmon is taken as the first energy at which ε₁ rises through zero with an ε₂ under 2, or under 5 if that zero is sharp. The strongest peak of energy loss can lie far higher. Over 8 eV ε₁ often grazes zero, so the plasmon can be many eV wide, and another zero could have counted. Its energy hasn't been tested against measurement."], "structure": {"cell": {"a": 6.444, "b": 6.436, "c": 6.439, "alpha": 60.41, "beta": 64.82, "gamma": 66.99}, "sites": [["Ba", "1a", 0, 0, 0], ["Pt", "1a", 0.0397, 0.0123, 0.466], ["Pt", "1a", 0.1567, 0.4276, 0.3897], ["Pt", "1a", 0.439, 0.4171, 0.894], ["Pt", "1a", 0.4682, 0.6873, 0.3267], ["Pt", "1a", 0.5528, 0.0988, 0.5929], ["Pt", "1a", 0.916, 0.5007, 0.0746], ["Si", "1a", 0.118, 0.5849, 0.6631], ["Si", "1a", 0.429, 0.0782, 0.3033], ["Si", "1a", 0.5948, 0.6967, 0.9044], ["Si", "1a", 0.7598, 0.3894, 0.5364]], "relaxed_in": "r²SCAN", "starting_structure": "a calculated one from the Alexandria database"}, "values": {"unscreened_plasma_energy_of_free_electrons_eV": 2.45, "least_unscreened_plasma_energy_over_polarisations_eV": 2.17, "polarisation_of_plasmon_and_onset": "in the direction in which the crystal conducts best", "lowest_plasmon_eV": 14.9, "interband_onset_eV": null, "reflectance_percent": {"450 nm": 45, "550 nm": 47, "633 nm": 52, "650 nm": 53}, "permittivity_at_633_nm": {"ε1": -0.78, "ε2": 17}, "interband_ε2": {"0.5 eV": 70, "0.75 eV": 51, "1 eV": 35, "1.25 eV": 29, "1.5 eV": 23, "2 eV": 16, "3 eV": 12, "5 eV": 7.4}, "plasmonic_quality_−ε1/ε2_at_633_nm": 0.05, "colour_CIELAB": {"L*": 75, "a*": 2, "b*": 3, "C*": 4}, "sunlight_absorbed_by_an_opaque_piece_percent": 45, "daylight_through_a_10_nm_film_percent": 30, "width_of_hyperbolic_range_eV": 0.0, "absorption_of_a_small_sphere_in_water_um2_per_um3": {"400 to 700 nm": 17, "700 to 1350 nm": 5.4}, "mean_interband_ε2_from_800_to_2500_nm": 40}, "ground_state": {"method": "r²SCAN", "program": "dft", "energy_above_hull_meV_per_atom": 100, "magnetic_order": "none"}, "notes_on_the_results": {"notes": ["The free electrons' plasma energy is 2.45 eV (2.7 at 50° from b, 2.4 at 22° from c and 2.2 nearly perpendicular to the bc plane). The plasmon is given for light polarised in the direction in which the crystal conducts best. That polarisation's ε₁ first rises through zero at 0.30 eV, but with an ε₂ of 88 that is too damped to count as a plasmon. The lowest zero that is sharp, or has little loss, is the plasmon at 14.90 eV.", "For light polarised in the direction in which the crystal conducts best, the ε₂ of the transitions between bands is already over 1 at 0.3 eV, the lowest energy that is looked at, so no onset is given. A clear window, in which it stays under 1 just above the plasmon, is looked for only where the plasmon lies under 5 eV.", "At 633 nm, by axis, ε is −4.0 + 17i at 21° from c, −2.0 + 18i at 44° from b and 3.7 + 15i at 44° from a. Depending on the polarisation, the reflectance runs from 46 to 56%, a contrast of 10 points.", "The absorption of a small sphere of it in water has no strong, clear peak between 0.5 and 5 eV, but rises to 58 μm² per μm³ by 5 eV. The sphere's plasmon needs ε₁ near −3.5 and a small ε₂.", "From 0.59 eV to 6.29 eV, ε₁ is negative for one polarisation and positive for another, and that is the widest of several such stretches. But to count as hyperbolic it has to be larger in size than ε₂ in both, and no such range is 0.05 eV wide. Within that stretch it comes nearest at 1.04 eV, where ε is −14 + 39i at 27° from b and 9.5 + 27i at 50° from a."]}, "run_times": {"this_property": ["r²SCAN single point with independent-particle optics (11 atoms, 7×7×7 k-mesh, 163 bands, k·p interpolation between the k-points): 93 s on 16 vCPUs (AMD EPYC)."]}}